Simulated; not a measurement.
{"formula": "Ra2PoSe2", "space_group": "I4/mmm", "property": "refractive index and optical absorption", "method": {"name": "r²SCAN+rVV10 by independent particles, moved to HSE06's gap, without excitons, local fields, phonons or spin–orbit coupling", "program": "dft", "known_error": "In our tests on 54 crystals with direct gaps over 1.2 eV, it missed the refractive index measured below the gap by 3% on average, while Abbe numbers were about a quarter too high, and absorption near the edge was often only half the measured."}, "notes": ["If p, d or f levels of Po form a band edge, spin–orbit coupling mixes them, which can brighten a weak or forbidden transition, though not one that parity forbids, and can shrink the spread between polarisations.", "The onsets share the error of HSE06's gap. We have no test against measurement on compounds of Po or At, and in our tests on 56 of Tl, Pb or Bi, HSE06 without spin–orbit coupling missed the measured gap by 0.5 eV on average, and was usually too wide.", "Coordinates of k are in the reciprocal axes of the conventional cell.", "The remaining notes are on the crystal's structure and ground state.", "Nearly all the compounds of Po and Ra from which the hull is built are copies of like elements' compounds, so a missing competing phase is likelier than usual.", "Without spin–orbit coupling, the gap in r²SCAN+rVV10 of a compound of Pb, Bi or Po can be far wider than the real one, as it is in PbTe and Bi₂Te₃.", "With spin–orbit coupling a gap in r²SCAN+rVV10 is usually too narrow, so it needn't be nearer the real one than the gap without."], "caution": "Some of these results are doubtful; see the notes after them.", "values": {"refractive_index_at_long_wavelengths": 2.59, "electronic_permittivity": 6.7, "refractive_index_at_589_nm": 2.89, "refractive_index_at_589_nm_by_polarisation": {"across c": 2.52, "along c": 3.52}, "birefringence_at_long_wavelengths": 0.677, "birefringence_at_589_nm": 0.994, "abbe_number": null, "onset_of_direct_absorption_at_1_per_μm_eV": 2.45, "onset_above_band_gap_eV": 0.73, "onset_of_direct_absorption_at_10_per_μm_eV": 2.83, "direct_absorption_at_589_nm_per_μm": 0, "efficiency_of_an_ideal_solar_cell_0.5_μm_thick_by_direct_absorption_percent": 8.6}, "structure": {"cell": {"a": 4.686, "c": 17.106}, "sites": [["Ra", "4e", 0, 0, 0.3648], ["Po", "2a", 0, 0, 0], ["Se", "4e", 0, 0, 0.1707]], "relaxed_in": "r²SCAN+rVV10", "starting_structure": "a guess, made by putting other elements into another crystal's structure, with its cell estimated from like compounds, by learned potentials and a fit to DFT's volumes"}, "ground_state": {"method": "r²SCAN+rVV10", "program": "dft", "energy_above_hull_meV_per_atom": 31, "magnetic_order": "none"}, "notes_on_the_results": {"notes": ["Every transition is moved up by 0.38 eV, which makes the least direct gap 2.28 eV, as in HSE06. The band gap in HSE06 is 1.72 eV, and without phonons nothing is absorbed between the two.", "The transition across r²SCAN+rVV10's least direct gap, at a point near k = (0, 0, 0.83), is weak: its Kane energy 2|p|²/m is 0.02 eV, as a mean over polarisations (0.03 across c and 0.00 along c). That is summed over the 2 transitions within about 0.03 eV of the lowest. The first transition at that point whose mean Kane energy is 1 eV or more lies 0.48 eV higher.", "Some polarisation reaches 1 per μm at 2.42 eV, and at 2.72 eV all of them do, a spread of 0.30 eV. By axis, it is first reached at 2.42 eV across c and 2.72 eV along c.", "Up to 9 eV, the mean ε₂, smoothed by 0.1 eV, has a peak of 17 at 3.8 eV.", "The mean index rises by 0.3442 from 656 to 486 nm, for an Abbe number of 5.5, which doesn't count, since the crystal absorbs at or near those wavelengths.", "Sunlight (AM1.5G) offers 21.9 mA/cm² above the band gap of 1.72 eV, of which a film 500 nm thick on a mirror, with no reflection at its front, absorbs 6.7 by direct transitions. With only the radiative loss of a perfect absorber with that gap, a film's efficiency would be 8.6%. With so indirect a gap a real film also absorbs with a phonon's help, as silicon does, and could be far more efficient.", "Spin–orbit coupling, which is left out, narrows the least direct gap by 0.46 eV, and may move the onsets by as much. The absorption at 589 nm could then be much stronger. A solar cell's efficiency could be far from this one."]}, "run_times": {"this_property": ["HSE06 single point with band energies, 2 runs (5 atoms, 72 k-points): 36 s (bands at 2 k-points) and 36 s (bands at 1 k-point) on 16 vCPUs (Intel Xeon).", "r²SCAN+rVV10 single point with independent-particle optics, 2 runs (5 atoms, 100 k-points): 40 s (1 k-point for the optics, 22 empty bands) and 4.8 min (43 empty bands, k·p interpolation between the k-points) on 4 vCPUs (Intel Xeon).", "Together these used 41 vCPU-minutes."]}}